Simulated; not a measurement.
{"formula": "Sn3GeO8", "space_group": "Immm", "property": "thermal expansion", "method": {"name": "the quasi-harmonic approximation to first order (Grüneisen's relation), by finite displacements in r²SCAN", "program": "The DFT code for the forces and stresses, with our own scripts for the phonons and their sums", "known_error": "In our test of r²SCAN on 31 insulators without moments, mostly simple and all bonded in three dimensions, the mean coefficient near 300 K was typically 9% from the measured one, and nine in ten were within 20%, while the seven whose axes were compared, all uniaxial, were typically 1 × 10⁻⁶/K off along an axis and 4 at worst, which a crystal that expands more may exceed."}, "notes": ["The phonons are frozen waves at 4 special wavevectors, in supercells of up to 24 atoms, with the crystal pulled and pushed by up to 0.8%.", "The modes and the stiffness are kept as at 0 K, so above 300 K a real crystal's coefficient usually rises further than these do.", "The full quasi-harmonic approximation, which lets the crystal soften as it swells and here, as a simplification, takes each frequency as a straight line in the strain, tends to overshoot in insulators.", "The listed modes are at the volume of 0 K, and their Grüneisen parameters are for pressure from all sides. A single mode's is less sure than a group's, above all at a low frequency.", "Left out are defects, melting and other changes of phase, and any anharmonicity beyond the modes' shift with strain.", "A mean coefficient is over the directions, and at one temperature unless a range is named. The bulk moduli are Reuss's bound. Those at 0 and 300 K are the static lattice's at those temperatures' volumes, so they have only the softening that comes from swelling. The modes are grouped by frequency, and their Grüneisen parameters are weighted by heat capacity. Those, the thermal pressures and any compliances are at the volume of 0 K with zero-point motion, and the mean coefficient is the thermal pressure over three times the modulus there.", "Wavevectors q are in the reciprocal axes of the conventional cell.", "The values leave out spin–orbit coupling.", "The remaining notes are on the crystal's structure and ground state.", "The gap of an oxide of Zn, Cd, In or tetravalent Sn in r²SCAN is often half the real one."], "structure": {"cell": {"a": 6.239, "b": 6.609, "c": 6.627}, "sites": [["Sn", "2a", 0, 0, 0], ["Sn", "4f", 0.2494, 0.5, 0], ["Ge", "2b", 0, 0.5, 0.5], ["O", "4g", 0, 0.3028, 0], ["O", "4h", 0, 0.2028, 0.5], ["O", "8m", 0.2675, 0, 0.1874]], "relaxed_in": "r²SCAN", "starting_structure": "an ordered model of a disordered alloy, made by putting other elements into a structure from the Materials Project or the Crystallography Open Database and relaxing it with the learned potential PET-OMat"}, "values": {"mean_linear_expansion_at_300_K_1e-6_per_K": 4.4, "expansion_by_axis_at_300_K_1e-6_per_K": {"a": 3.5, "b": 4.5, "c": 5.2}, "thermal_pressure_by_axis_at_300_K_MPa_per_K": {"a": 3.1, "b": 2.5, "c": 2.7}, "compliances_at_0_K_per_TPa": {"S11": 2.87, "S22": 2.92, "S33": 2.63, "S12": -1.19, "S13": -0.86, "S23": 0.32}, "mean_linear_expansion_by_temperature_1e-6_per_K": {"100 K": 1.2, "200 K": 3.1, "300 K": 4.4, "400 K": 5.2, "500 K": 5.6, "700 K": 6.1, "1000 K": 6.4, "1300 K": 6.5}, "mean_linear_expansion_from_300_to_1000_K_1e-6_per_K": 5.8, "fully_quasi_harmonic_expansion_at_300_K_1e-6_per_K": 4.5, "mean_gruneisen_parameter_at_300_K": 1.01, "mean_frequency_by_third_of_the_modes_cm-1": {"lowest": 178, "middle": 367, "highest": 640}, "gruneisen_parameter_by_third_of_the_modes": {"lowest": 0.8, "middle": 1.0, "highest": 1.5}, "part_of_mean_expansion_by_third_of_the_modes_1e-6_per_K": {"lowest": 1.4, "middle": 1.5, "highest": 1.5}, "thermal_pressure_at_300_K_MPa_per_K": 2.7, "zero_point_swelling_percent_of_volume": 0.66, "volume_at_300_K_Å3_per_atom": 11.48, "density_at_300_K_g_per_cm3": 6.71, "static_bulk_modulus_GPa": 208, "bulk_modulus_at_0_K_GPa": 202, "bulk_modulus_at_300_K_GPa": 200, "heat_capacity_at_constant_pressure_at_300_K_J_per_K_mol_atoms": 18.3, "specific_heat_at_300_K_J_per_g_K": 0.395, "calculated_wavevectors": [{"at": "q = (0, 1/2, 1/2)", "percent_of_zone": 25.0, "modes_as_cm-1_and_gruneisen_parameter": [[118, 0.7], [119, 0.6], [132, -0.1], [141, 0.4], [157, 2.1], [160, 0.8], [162, 1.9], [182, 0.87], [194, 2.09], [209, 1.81], [242, -0.08], [251, -0.13], [268, 0.02], [283, 0.12], [286, 0.54], [290, 0.17], [344, 1.17], [355, 1.02], [366, 0.98], [374, 1.12], [425, 1.78], [455, 2.07], [455, 1.44], [493, 2.04], [531, 1.39], [541, 1.25], [550, 1.27], [590, 1.09], [591, 1.56], [612, 1.45], [648, 1.3], [669, 1.78], [677, 1.79], [720, 1.66], [774, 1.61], [799, 1.69]]}, {"at": "q = (1/2, 1/2, 0)", "percent_of_zone": 25.0, "modes_as_cm-1_and_gruneisen_parameter": [[90, -0.1], [108, 0.5], [136, 1.4], [141, 2.0], [168, 0.8], [176, 1.07], [178, -0.92], [214, -0.33], [225, 0.94], [236, 0.75], [251, 0.65], [257, 0.34], [257, 1.25], [279, 1.13], [279, 0.72], [279, 0.97], [306, 0.3], [324, 0.82], [339, 0.83], [349, 0.92], [440, 2.27], [487, 1.25], [499, 1.54], [510, 1.88], [540, 1.18], [550, 1.13], [555, 2.34], [579, 1.7], [594, 1.12], [599, 1.3], [640, 1.68], [640, 1.34], [718, 1.57], [729, 1.62], [746, 1.54], [793, 1.69]]}, {"at": "q = (1/2, 0, 1/2)", "percent_of_zone": 25.0, "modes_as_cm-1_and_gruneisen_parameter": [[95, -0.3], [114, 0.4], [144, 1.3], [152, 1.8], [155, 1.1], [192, -0.26], [203, 1.12], [206, -0.51], [227, 1.0], [236, 3.01], [241, 1.03], [244, 0.87], [245, 0.36], [270, 0.57], [279, 0.08], [289, 0.9], [298, 0.71], [303, 0.79], [334, 1.08], [358, 0.76], [459, 1.76], [486, 2.08], [499, 1.6], [511, 1.24], [535, 2.03], [555, 1.09], [563, 1.31], [565, 1.11], [565, 1.16], [638, 1.44], [648, 1.35], [666, 2.15], [685, 1.55], [727, 1.58], [746, 1.65], [788, 1.58]]}, {"at": "q = (0, 0, 1)", "percent_of_zone": 25.0, "modes_as_cm-1_and_gruneisen_parameter": [[83, -1.2], [91, -0.2], [122, 0.5], [134, -0.7], [137, 0.6], [164, 0.6], [174, 1.93], [196, 4.04], [238, 1.11], [247, -0.26], [249, 1.17], [261, -0.3], [269, 0.02], [296, 0.22], [302, 0.35], [312, 0.86], [314, 0.54], [329, 0.98], [354, 2.32], [371, 1.65], [437, 1.76], [487, 1.54], [504, 1.32], [531, 1.46], [541, 1.91], [544, 2.52], [546, 1.26], [592, 1.05], [592, 1.65], [594, 1.13], [639, 0.99], [668, 2.1], [675, 1.61], [713, 1.62], [757, 1.54], [791, 1.58]]}]}, "ground_state": {"method": "r²SCAN", "program": "dft", "energy_above_hull_meV_per_atom": 35, "magnetic_order": "none"}, "notes_on_the_results": {"notes": ["As a check, a set that samples the zone more coarsely (2 special wavevectors, in supercells of up to 24 atoms) gives a mean coefficient of 4.3 × 10⁻⁶/K and a mean Grüneisen parameter of 0.98. Along an axis the two sets' coefficients differ by up to 0.3 × 10⁻⁶/K. Both sets were chosen by the learned potentials PET-OMAD and PET-MAD, which give 4.9 and 4.8 × 10⁻⁶/K for the mean coefficient, on structures that the potentials relaxed and DFT didn't.", "In the coarser set of wavevectors, the Grüneisen parameters of the groups of modes differ by up to 0.10, and their mean frequencies by up to 1%.", "Modes with a negative Grüneisen parameter cancel 5% of what the rest adds to the mean coefficient. In the coarser set that share is 7%.", "In DFT the crystal has no imaginary mode at the wavevectors that were calculated for these numbers, near the volume that zero-point motion gives it. It is stable throughout the zone in the learned potentials PET-OMAD, PET-MAD and PET-OMat, on structures that the potentials relaxed and DFT didn't.", "A separate calculation of its harmonic spectrum, by frozen waves, found no imaginary mode at its own wavevectors."]}, "run_times": {"this_property": ["The learned potential PET-OMAD, relaxation, and quasi-harmonic phonons in supercells (12-atom unit cell): 1.7 min on 4 vCPUs (Intel Xeon).", "The learned potential PET-MAD, relaxation, and quasi-harmonic phonons in supercells (12-atom unit cell): 1.9 min on 4 vCPUs (Intel Xeon).", "The learned potential PET-OMat, relaxation, and quasi-harmonic phonons in supercells (12-atom unit cell): 2.4 min on 4 vCPUs (AMD EPYC).", "r²SCAN single point, 26 runs (12 atoms, 192 k-points): 5 to 13 s each on 4 vCPUs, summing to 3.8 min.", "r²SCAN single point, 246 runs (24 atoms, 90 k-points): 11 to 41 s each on 16 vCPUs (AMD EPYC), summing to 67 min.", "Together these used 18 vCPU-hours."]}}